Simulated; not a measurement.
{"formula": "Rb3TbHo2Se6", "space_group": "C2/m", "property": "band gap", "method": {"name": "HSE06, without phonons or spin–orbit coupling", "program": "our DFT code", "known_error": "In our tests on six semiconductors with 4f electrons in the core, HSE06's gap was narrower than the measured one, mostly an edge of absorption, by 0.35 eV on average and by up to 0.6."}, "notes": ["HSE06's band edges were sought on its k-mesh, at points where the ground state's bands lie at or near their edges, and where its own levels pointed to a narrower gap. So a place that symmetry doesn't fix is usually taken from those bands, and is only rough.", "Real 4f levels can lie within the gap, and absorb light below it.", "Coordinates of k are in the reciprocal axes of the conventional cell.", "The remaining notes are on the crystal's structure and ground state.", "Tb and Ho are calculated as trivalent, with their 4f electrons held in the core, so those moments and levels are left out. Their PAW files are pslibrary's, regenerated with an added f projector that was set by agreement with VASP."], "structure": {"cell": {"a": 7.242, "b": 12.547, "c": 8.254, "beta": 107.01}, "sites": [["Rb", "2a", 0, 0, 0], ["Rb", "4g", 0, 0.3339, 0], ["Tb", "2d", 0, 0.5, 0.5], ["Ho", "4h", 0, 0.1667, 0.5], ["Se", "4i", 0.23, 0, 0.6968], ["Se", "8j", 0.2335, 0.3322, 0.6971]], "relaxed_in": "r²SCAN+rVV10", "starting_structure": "a calculated one from the Alexandria database"}, "values": {"band_gap_eV": 2.71, "gap_type": "indirect", "valence_top_at": "Γ", "conduction_bottom_at": "zone-boundary point k = (0, 1, 0)", "least_direct_gap_eV": 3.24, "least_direct_gap_at": "near k = (0, 0.89, 0)"}, "ground_state": {"method": "r²SCAN+rVV10", "program": "our DFT code", "energy_above_hull_meV_per_atom": 0, "band_gap_eV": 2.23, "magnetic_order_without_4f_moments": "none"}, "run_times": {"this_property": ["Our DFT code, HSE06 single point with band energies (12 atoms, 30 k-points, bands at 6 k-points): 4.4 min on 16 vCPUs (Intel Xeon)."]}}